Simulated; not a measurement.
{"formula": "SrIn2TiF8", "space_group": "P2/m", "property": "Bader charges", "method": {"name": "r²SCAN+U+rVV10 (U = 1.4 eV on Ti), with Bader's analysis of the density", "program": "our DFT code", "known_error": "In our tests on over 100 crystals, our DFT code's and VASP's mean charges of an element differed by 0.01 e in the median, and by about 0.3 e at most, in perchlorates, where our DFT code's match a calculation with all the electrons."}, "notes": ["Sites are numbered by element in the order of the structure's list, and are given only where an element's atoms differ by 0.05 e or more.", "A Bader charge is not an oxidation state: in a salt it's usually smaller, and in an alloy it also counts how the atoms share the space.", "Our own script averages the atoms' charges, and gives any maximum of the density on a bond between two like atoms of a non-metal or metalloid to those atoms.", "The remaining notes are on the crystal's structure and ground state.", "In our tests on five chlorides and bromides, the gap in r²SCAN with a U was up to 1.5 eV too narrow. We have tested no fluoride, whose gap may be several eV too narrow."], "caution": "The crystal's structure or ground state is in some doubt; see the notes after the results.", "structure": {"cell": {"a": 4.404, "b": 7.228, "c": 6.356, "beta": 94.03}, "sites": [["Sr", "1a", 0, 0, 0], ["In", "2l", 0.5, 0.2577, 0.5], ["Ti", "1b", 0, 0.5, 0], ["F", "2m", 0.4625, 0, 0.2362], ["F", "2n", 0.358, 0.5, 0.1664], ["F", "4o", 0.119, 0.3024, 0.8245]], "relaxed_in": "r²SCAN+U+rVV10 (U = 1.4 eV on Ti)", "starting_structure": "a calculated one from the Alexandria database"}, "values": {"mean_charges_e": {"Sr": 1.74, "In": 0.95, "Ti": 2.57, "F": -0.78}, "charges_of_unlike_sites_e": {"F1": -0.86, "F2": -0.72, "F3": -0.76}, "mean_basin_volumes_Å3": {"Sr": 17.7, "In": 28.3, "Ti": 6.5, "F": 15.1}}, "ground_state": {"method": "r²SCAN+U+rVV10", "program": "our DFT code", "energy_above_hull_meV_per_atom": 143, "magnetic_order": "none"}, "notes_on_the_results": {"notes": ["The remaining notes are on the crystal's structure and ground state.", "The crystal's strongest bonds, judged by their lengths, formed layers before its relaxation, and now form a three-dimensional network."]}, "run_times": {"this_property": ["Our DFT code, r²SCAN+U+rVV10 single point with Bader charges (12 atoms, 200 k-points): 8 s on 16 vCPUs (AMD EPYC)."]}}